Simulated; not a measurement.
{"formula": "C6H10O3", "space_group": "C2/c", "property": "orbital make-up of the electronic states", "method": {"name": "r²SCAN+rVV10, with Löwdin's projections of the states", "program": "our DFT code", "known_error": "In our tests on 61 crystals, our DFT code and VASP agreed within 0.05 eV on a centre and 1 point on a share nine times in ten, but another choice of orbitals often changes a share by 10 to 60% of itself, and typically moves a centre by 0.1 eV, or by 0.3 for an early metal's d and 0.7 for a metal's p."}, "notes": ["Our DFT code projects the states on free atoms' orbitals, made orthogonal by Löwdin's method, and our own script averages over energy, so counts and shares are approximate.", "A shell's centre is the mean energy of the middle 80% of its filled states, over all its element's atoms, and its marks are the means around their 10% and 90% points. Its count includes its share of the bonds, so a formally empty shell has one too.", "What a shell has below the lowest energy that is counted, as in the 2s bands of N, O and F, is left out, so its count can be short.", "Energies are from the valence-band top, and states are counted down to −12 eV. A shell may have gaps between its marks, so its centre is a mean and needn't be a level. Weight in a distant band can pull a mark far out, and the centre too.", "The shares of the highest filled and the lowest empty state are means over any states that are degenerate with them. Those within 0.3 eV can differ, since a flatter band nearby can outweigh that state.", "The rest of the states lies in shells that aren't named, such as most elements' outer s, or in no orbital, as between the atoms.", "The remaining notes are on the crystal's structure and ground state.", "In a crystal of molecules, the gap in r²SCAN+rVV10 was typically 35 to 45% narrower than by G₀W₀ in our tests."], "values": {"filled_shells": {"C 2p": {"electrons_per_atom": 2.8, "centre_eV": -3.96, "lower_mark_eV": -8.2, "upper_mark_eV": -1.3}, "H 1s": {"electrons_per_atom": 0.7, "centre_eV": -4.61, "lower_mark_eV": -9.7, "upper_mark_eV": -1.3}, "O 2p": {"electrons_per_atom": 4.7, "centre_eV": -3.51, "lower_mark_eV": -8.1, "upper_mark_eV": -0.4}}, "shares_within_0.3_eV_of_the_valence_band_top_percent": {"O 2p": 66, "C 2p": 24, "H 1s": 8, "the rest": 2}, "shares_within_0.3_eV_of_the_conduction_band_bottom_percent": {"C 2p": 59, "O 2p": 31, "H 1s": 2, "the rest": 7}, "shares_of_the_highest_filled_state_percent": {"O 2p": 63, "C 2p": 27, "H 1s": 8, "the rest": 2}, "shares_of_the_lowest_empty_state_percent": {"C 2p": 58, "O 2p": 31, "H 1s": 2, "the rest": 9}}, "structure": {"cell": {"a": 16.516, "b": 5.913, "c": 12.299, "beta": 101.62}, "sites": [["C", "8f", 0.0842, 0.2101, 0.1572], ["C", "8f", 0.0941, 0.335, 0.9616], ["C", "8f", 0.1251, 0.0222, 0.2358], ["C", "8f", 0.1364, 0.2248, 0.0674], ["C", "8f", 0.1566, -0.0254, 0.0514], ["C", "8f", 0.1811, 0.1091, 0.6714], ["H", "8f", 0.0211, 0.1617, 0.1176], ["H", "8f", 0.041, 0.4802, 0.6706], ["H", "8f", 0.0781, 0.0851, 0.7603], ["H", "8f", 0.1008, 0.1116, 0.5082], ["H", "8f", 0.115, 0.5175, 0.8402], ["H", "8f", 0.1609, 0.0987, 0.3112], ["H", "8f", 0.1746, 0.2918, 0.6776], ["H", "8f", 0.1939, 0.3156, 0.1005], ["H", "8f", 0.2055, 0.048, 0.5046], ["H", "8f", 0.2459, 0.0665, 0.7037], ["O", "8f", 0.0209, 0.3033, 0.9197], ["O", "8f", 0.0817, 0.4175, 0.2152], ["O", "8f", 0.1435, 0.4626, 0.9161]], "relaxed_in": "r²SCAN+rVV10", "starting_structure": "a measured one from the Crystallography Open Database"}, "ground_state": {"method": "r²SCAN+rVV10", "program": "our DFT code", "energy_above_hull_meV_per_atom": 120, "magnetic_order": "none"}, "notes_on_the_results": {"notes": ["The remaining notes are on the crystal's structure and ground state.", "Its volume ends 10% smaller than in the measured structure from which it began. The calculation leaves out thermal and zero-point expansion."]}, "run_times": {"this_property": ["Our DFT code, r²SCAN+rVV10 single point with density of states (76 atoms, 75 k-points, 500-point k-mesh for the density of states): 3.4 min on 16 vCPUs (Intel Xeon)."]}}